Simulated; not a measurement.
{"series": "Competing phases: rutile TiO₂ with 2 In for Ti and 2 M for Ti in 8 formula units, in the lowest arrangement found, stress-free", "what_changes": "M", "about": "These values are gathered from the members' own records, and the series may have further members that aren't given here. A pair of members is compared in the methods that have both. The methods disagree on it if two put it in opposite orders, each by more than any stated margin, and it's otherwise too close to tell if one is within that margin. Signs are counted likewise. A percentage is null where the mean size is within the margin. Agreement between methods doesn't show that they're right.", "quantities": [{"quantity": "the anatase phase's energy over the rutile one's, in meV per formula unit", "methods_and_checks": ["DFT in VASP at 0 K, in small ordered cells, from structures that the learned potential PET-MAD proposed. Each functional has its own relaxations, but for HSE06, which is on the r²SCAN+rVV10 structures. Of the checks against measurements that bear on such cells, r²SCAN+rVV10 passed none and missed 1, as the members' records say. A doped cell is one arrangement in one shape of cell, either of which can decide the sign of a change. Every method here puts undoped anatase, brookite and α-PbO₂-type TiO₂ below rutile, though all three are measured to lie above it."], "members": [{"member": "Sb", "note": "As the cell repeats, its added In and Sb atoms form an endless network of sites under 4.7 Å apart.", "r²SCAN+rVV10": 137.7, "PBEsol": 60.9, "LDA": 102.2, "HSE06": 39.9}, {"member": "Ta", "note": "As the cell repeats, its added Ta and In atoms form endless sheets of sites under 4.7 Å apart.", "r²SCAN+rVV10": 47.6, "PBEsol": -19.0, "LDA": 11.1, "HSE06": -52.2}], "agreement": {"margin": 1.5, "all methods": {"on_each_member's_sign": {"agree": 1, "disagree": 1}, "on_each_pair's_order": {"agree": 1, "disagree": 0}}, "PBEsol against r²SCAN+rVV10": {"on_each_member's_sign": {"agree": 1, "disagree": 1}, "on_each_pair's_order": {"agree": 1, "disagree": 0}, "mean_difference": -71.7, "mean_absolute_difference_as_percent_of_the_mean_size": 77.4, "mean_absolute_difference_in_changes_between_members_as_percent_of_their_mean_size": 11.3}, "LDA against r²SCAN+rVV10": {"on_each_member's_sign": {"agree": 2, "disagree": 0}, "on_each_pair's_order": {"agree": 1, "disagree": 0}, "mean_difference": -36.0, "mean_absolute_difference_as_percent_of_the_mean_size": 38.9, "mean_absolute_difference_in_changes_between_members_as_percent_of_their_mean_size": 1.1}, "HSE06 against r²SCAN+rVV10": {"on_each_member's_sign": {"agree": 1, "disagree": 1}, "on_each_pair's_order": {"agree": 1, "disagree": 0}, "mean_difference": -98.8, "mean_absolute_difference_as_percent_of_the_mean_size": 106.6, "mean_absolute_difference_in_changes_between_members_as_percent_of_their_mean_size": 2.2}}}, {"quantity": "the α-PbO₂-type phase's energy over the rutile one's, in meV per formula unit", "methods_and_checks": ["DFT in VASP at 0 K, in small ordered cells, from structures that the learned potential PET-MAD proposed. Each functional has its own relaxations, but for HSE06, which is on the r²SCAN+rVV10 structures. Of the checks against measurements that bear on such cells, r²SCAN+rVV10 passed none and missed 1, as the members' records say. A doped cell is one arrangement in one shape of cell, either of which can decide the sign of a change. Every method here puts undoped anatase, brookite and α-PbO₂-type TiO₂ below rutile, though all three are measured to lie above it."], "members": [{"member": "Sb", "note": "As the cell repeats, its added In and Sb atoms form an endless network of sites under 4.7 Å apart.", "r²SCAN+rVV10": -63.4, "PBEsol": -57.0, "LDA": -64.8, "HSE06": -45.2}, {"member": "Ta", "note": "As the cell repeats, its added Ta and In atoms form endless sheets of sites under 4.7 Å apart.", "r²SCAN+rVV10": -100.7, "PBEsol": -88.7, "LDA": -98.3, "HSE06": -83.4}], "agreement": {"margin": 1.5, "all methods": {"on_each_member's_sign": {"agree": 2, "disagree": 0}, "on_each_pair's_order": {"agree": 1, "disagree": 0}}, "PBEsol against r²SCAN+rVV10": {"on_each_member's_sign": {"agree": 2, "disagree": 0}, "on_each_pair's_order": {"agree": 1, "disagree": 0}, "mean_difference": 9.2, "mean_absolute_difference_as_percent_of_the_mean_size": 11.2, "mean_absolute_difference_in_changes_between_members_as_percent_of_their_mean_size": 15.0}, "LDA against r²SCAN+rVV10": {"on_each_member's_sign": {"agree": 2, "disagree": 0}, "on_each_pair's_order": {"agree": 1, "disagree": 0}, "mean_difference": 0.5, "mean_absolute_difference_as_percent_of_the_mean_size": 2.3, "mean_absolute_difference_in_changes_between_members_as_percent_of_their_mean_size": 10.2}, "HSE06 against r²SCAN+rVV10": {"on_each_member's_sign": {"agree": 2, "disagree": 0}, "on_each_pair's_order": {"agree": 1, "disagree": 0}, "mean_difference": 17.7, "mean_absolute_difference_as_percent_of_the_mean_size": 21.6, "mean_absolute_difference_in_changes_between_members_as_percent_of_their_mean_size": 2.4}}}]}